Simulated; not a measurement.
{"formula": "AgTeSe", "space_group": "I4mm", "property": "band gap", "method": {"name": "HSE06, without phonons or spin–orbit coupling, but for the values that name the coupling", "program": "dft", "known_error": "In our tests HSE06 closed several narrow gaps, of up to 0.3 eV, and an optical one of 0.75 eV. A zero can also be false where the real crystal has a lower symmetry."}, "notes": ["The calculation keeps the crystal's symmetry, so it could miss a gap that needs orbitals or charges to order, or atoms to pair."], "structure": {"cell": {"a": 4.061, "c": 17.481}, "sites": [["Ag", "2a", 0, 0, 0], ["Ag", "2a", 0, 0, 0.3285], ["Te", "2a", 0, 0, 0.4899], ["Te", "2a", 0, 0, 0.6715], ["Se", "2a", 0, 0, 0.168], ["Se", "2a", 0, 0, 0.8227]], "relaxed_in": "r²SCAN+rVV10", "starting_structure": "a calculated one from the Alexandria database"}, "values": {"band_gap_eV": 0.0, "band_gap_with_spin_orbit_eV": 0.0}, "ground_state": {"method": "r²SCAN+rVV10", "program": "dft", "energy_above_hull_meV_per_atom": 37, "band_gap_eV": 0.0, "band_gap_with_spin_orbit_eV": 0.0, "magnetic_order": "none"}, "notes_on_the_results": {"notes": ["When HSE06 is made self-consistent with spin–orbit coupling, there is still no gap."]}, "run_times": {"this_property": ["HSE06 single point with band energies (6 atoms, 147 k-points, bands at 9 k-points): 48 s on 16 vCPUs (Intel Xeon).", "HSE06 single point (6 atoms, 147 k-points): 12 s on 16 vCPUs (AMD EPYC).", "r²SCAN+SOC single point with band energies (6 atoms, 243 k-points, with a search for the band edges over many further k-points): 11 s on 16 vCPUs (AMD EPYC).", "HSE06+SOC single point with band energies (6 atoms, 147 k-points, bands at 3 k-points): 5.8 min on 16 vCPUs (Intel Xeon).", "r²SCAN single point, 2 runs (6 atoms): 12 s (64 k-points) and 34 s (576 k-points) on 4 vCPUs (Intel Xeon).", "r²SCAN single point with band energies (6 atoms, 400 k-points, bands at 157 k-points): 51 s on 4 vCPUs (Intel Xeon).", "Together these used 2.0 vCPU-hours."]}}